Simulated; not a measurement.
{"formula": "Sr3Ca4Sn3N2", "space_group": "Cmmm", "property": "electric field gradients and quadrupole couplings", "method": {"name": "r²SCAN", "program": "dft", "known_error": "In our tests on 74 crystals, 83 quadrupole couplings of various elements lay typically 10% from the measured ones, and within 25% four times in five, though small ones can be far off."}, "notes": ["The gradients are for atoms at rest. Vzz is the tensor's principal value of largest size. A coupling is the size of eQVzz/h, for the isotope's tabulated quadrupole moment Q (Stone, IAEA, INDC(NDS)-0833, 2021). A site's number counts its element's sites in the structure's order.", "Spin–orbit coupling is left out, which can move the gradients at and beside Sn. In our tests it moved some heavy elements' by next to nothing, and Bi's in Bi₂Se₃ by over half."], "caution": "Some of these results are doubtful; see the notes after them.", "structure": {"cell": {"a": 4.87, "b": 25.689, "c": 5.04}, "sites": [["Sr", "2a", 0, 0, 0], ["Sr", "4i", 0, 0.1971, 0], ["Ca", "4i", 0, 0.4037, 0], ["Ca", "4j", 0, 0.0924, 0.5], ["Sn", "2c", 0.5, 0, 0.5], ["Sn", "4j", 0, 0.2902, 0.5], ["N", "4i", 0, 0.1024, 0]], "relaxed_in": "r²SCAN", "starting_structure": "a calculated one from the Open Quantum Materials Database"}, "values": {"sites": {"Sr1": {"Vzz_1e21_V_per_m2": -11.7, "asymmetry": 0.0, "isotope": "87Sr", "quadrupole_coupling_size_MHz": 86.6, "highest_NQR_line_MHz": 14.4}, "Sr2": {"Vzz_1e21_V_per_m2": -8.56, "asymmetry": 0.13, "isotope": "87Sr", "quadrupole_coupling_size_MHz": 63.1, "highest_NQR_line_MHz": 10.5}, "Ca1": {"Vzz_1e21_V_per_m2": -9.28, "asymmetry": 0.03, "isotope": "43Ca", "quadrupole_coupling_size_MHz": 9.15, "highest_NQR_line_MHz": 1.96}, "Ca2": {"Vzz_1e21_V_per_m2": -7.12, "asymmetry": 0.14, "isotope": "43Ca", "quadrupole_coupling_size_MHz": 7.02, "highest_NQR_line_MHz": 1.5}, "Sn1": {"Vzz_1e21_V_per_m2": 8.66, "asymmetry": 0.29}, "Sn2": {"Vzz_1e21_V_per_m2": -30.8, "asymmetry": 0.25}, "N": {"Vzz_1e21_V_per_m2": 1.63, "asymmetry": 0.93, "Vzz_axis": "along c (towards a neighbouring Ca)", "isotope": "14N", "quadrupole_coupling_size_MHz": 0.807, "highest_NQR_line_MHz": 0.793}}}, "ground_state": {"method": "r²SCAN", "program": "dft", "energy_above_hull_meV_per_atom": 20, "magnetic_order": "none"}, "notes_on_the_results": {"notes": ["By Löwdin's projections, N's p orbital along the axis of Vzz holds 1.41 electrons, and the two across it 1.45 each on average. These counts move charge from anions to cations, so they compare only between sites with like neighbours, and to about 0.03 electron. In our tests an imbalance of under 0.2 electron followed the gradient poorly.", "At Sr1, Sr2, Ca1, Ca2, Sn1 and Sn2, a coarser mesh of k-points may change the gradient by up to a quarter, or by 0.04 × 10²¹ V/m² where it is small.", "Where the asymmetry is near 1, Vzz's sign and axis say little."]}, "run_times": {"this_property": ["r²SCAN single point with electric field gradients, 2 runs (12 atoms): 8 s (640 k-points) and 10 s (280 k-points) on 16 vCPUs.", "r²SCAN single point (12 atoms, 280 k-points): 8 s on 16 vCPUs (AMD EPYC).", "Together these used 6.9 vCPU-minutes."]}}